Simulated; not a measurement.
{"formula": "YScRh4Ga2", "space_group": "P4/mmm", "property": "relaxed structure and formation energy", "method": {"name": "r²SCAN", "program": "dft", "known_error": "On alloys and other crystals with few anions or none in our tests, it missed measured formation enthalpies by 0.05 eV per atom and volumes by 1.5% on average. Its competing phases and elements may have used any of our builds. Put on one zero, their energies agreed within 0.13 meV per atom in nine of ten, but about one magnetic run in fifty ended in another state."}, "notes": ["A learned potential took the relaxation's first steps, and DFT finished it. No distortion of lower symmetry was looked for, except any that an order of spins or orbitals brings, so the crystal may be unstable against one.", "The hull is built from a list of measured and predicted phases of these elements, in the same method. Most of those were relaxed by a learned potential and then loosely by DFT, which in a few left the potential's cell as it was.", "In our tests the cohesive energies of 22 transition metals missed by 0.4 eV per atom on average, and a compound carries its elements' errors in proportion.", "The states at the Fermi level are averaged over about 0.1 eV.", "A label such as Ga1 counts that element's sites, in the structure's order.", "Our list of phases has no other structure of this formula, so none was compared."], "values": {"formation_energy_eV_per_atom": -0.928, "energy_above_hull_meV_per_atom": 37, "cohesive_energy_eV_per_atom": 5.38, "band_gap_eV": 0.0, "states_at_fermi_level_per_eV_per_atom": 0.15, "unenhanced_sommerfeld_coefficient_mJ_per_K2_per_mol_of_atoms": 0.35, "density_g_per_cm3": 9.1, "volume_Å3_per_atom": 15.63, "magnetic_order": "none", "dimensions_of_bonding": 3, "is_polar": false, "nearest_neighbours_Å": {"Rh–Ga": 2.69, "Sc–Rh": 2.69, "Y–Rh": 2.77}, "neighbours": {"Y": "8 Rh at 2.77 Å and 6 Ga (4 at 3.14 and 2 at 3.17 Å)", "Sc": "8 Rh at 2.69 Å and 6 Ga (4 at 3.14 and 2 at 3.17 Å)", "Rh": "2 Sc at 2.69 Å, 4 Ga (2 at 2.69 and 2 at 2.77 Å), 2 Y at 2.77 Å and 5 Rh (1 at 3.02 and 4 at 3.14 Å)", "Ga1": "8 Rh at 2.69 Å, 4 Sc at 3.14 Å and 2 Y at 3.17 Å", "Ga2": "8 Rh at 2.77 Å, 4 Y at 3.14 Å and 2 Sc at 3.17 Å"}, "lowest_mixture_of_other_formulas": [{"formula": "ScRh2Ga", "space_group": "Fm-3m", "share_of_atoms": 0.5, "formation_energy_eV_per_atom": -1.038, "structure_is_from": "the Materials Project"}, {"formula": "YRh2Ga", "space_group": "R-3m", "share_of_atoms": 0.5, "formation_energy_eV_per_atom": -0.894, "structure_is_from": "Alexandria"}], "energy_above_that_mixture_meV_per_atom": 37}, "structure": {"cell": {"a": 4.441, "c": 6.338}, "sites": [["Y", "1a", 0, 0, 0], ["Sc", "1d", 0.5, 0.5, 0.5], ["Rh", "4i", 0, 0.5, 0.2616], ["Ga", "1b", 0, 0, 0.5], ["Ga", "1c", 0.5, 0.5, 0]], "relaxed_in": "r²SCAN", "before_relaxation": {"source": "a calculated one from the Open Quantum Materials Database", "space_group": "P4/mmm", "cell": {"a": 4.48, "c": 6.386}, "sites": [["Y", "1a", 0, 0, 0], ["Sc", "1d", 0.5, 0.5, 0.5], ["Rh", "4i", 0, 0.5, 0.2613], ["Ga", "1b", 0, 0, 0.5], ["Ga", "1c", 0.5, 0.5, 0]]}}, "notes_on_the_results": {"notes": ["The formation energy is relative to hcp Y (ferromagnetic in r²SCAN, unlike the real metal; the moments lower that metal by about 40 meV per Y atom), hcp Sc (ferromagnetic in r²SCAN, unlike the real metal; the moments lower that metal by about 40 meV per Sc atom), fcc Rh and α-Ga.", "No lower state came from starting with parallel spins.", "It has no gap, as the valence and conduction bands overlap, by at least 0.59 eV."]}, "run_times": {"relaxation_and_ground_state": ["The learned potential PET-MAD, first guess at the structure, which DFT may not use (8 atoms): 16 s on 4 vCPUs (AMD EPYC).", "r²SCAN single point, 5 runs (8 atoms): from 8 s (256 k-points, light settings) to 15 s (720 k-points) on 4 vCPUs (AMD EPYC), summing to 58 s.", "r²SCAN relaxation (8 atoms, 294 k-points, 5 steps): 15 s on 4 vCPUs (AMD EPYC).", "r²SCAN single point with band energies, 3 runs (8 atoms, 384 k-points): from 11 s (bands at 21 k-points) to 21 s (bands at 186 k-points) on 4 vCPUs (AMD EPYC), summing to 44 s.", "r²SCAN single point with band energies (8 atoms, 384 k-points, bands at 533 k-points): 11 s on 16 vCPUs (AMD EPYC).", "Together these used 12 vCPU-minutes."]}}